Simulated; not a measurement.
{"formula": "Sr3Ac2UN6", "space_group": "C2/m", "property": "effective masses", "method": {"name": "r²SCAN without spin–orbit coupling or phonons, as the bare bands' conductivity masses, averaged over each edge's carriers at 300 K", "program": "The DFT code and BoltzTraP2 26.3.1", "known_error": "We have no test on f bands, whose masses depend strongly on the functional."}, "notes": ["A carrier's mass is the harmonic mean over directions.", "The distance to the next band is the least at one k-point, among the states within 0.1 eV of the edge.", "In reality an actinide's 5f bands are much changed by spin–orbit coupling and by correlation, which are left out, so the figures for any edge that is made of them are only a rough guide.", "Coordinates of k are in the reciprocal axes of the conventional cell.", "The remaining notes are on the crystal's structure and ground state.", "In our tests against measurement, r²SCAN bound U₂N₃ too strongly, by 0.12 to 0.15 eV per atom, though it had UN's formation energy right.", "The gap in r²SCAN is typically 20 to 30% too narrow, by our tests.", "With spin–orbit coupling a gap in r²SCAN is usually too narrow, so it needn't be nearer the real one than the gap without."], "caution": "Some of these results are doubtful; see the notes after them.", "values": {"electron_mass_mₑ": 2.7, "electron_masses_by_direction_mₑ": {"at 8° from [101]": 2.3, "along b": 2.8, "at 7° from [10−1]": 3.4}, "electron_density_of_states_mass_mₑ": 5.9, "effective_density_of_conduction_states_at_300_K_per_cm3": 3.6e+20, "conduction_bottom_at": "near k = (0.14, 1, −0.14)", "distance_to_the_next_conduction_band_eV": 0.0, "hole_mass_mₑ": 1.7, "hole_masses_by_direction_mₑ": {"along b": 1.1, "at 8° from a": 1.8, "at 8° from the normal to the ab plane": 3.4}, "hole_density_of_states_mass_mₑ": 5.8, "effective_density_of_valence_states_at_300_K_per_cm3": 3.5e+20, "valence_top_at": "zone-boundary point k = (0.5, 0.5, −0.5)", "distance_to_the_next_valence_band_eV": 0.14}, "structure": {"cell": {"a": 6.514, "b": 11.351, "c": 6.429, "beta": 109.68}, "sites": [["Sr", "2a", 0, 0, 0], ["Sr", "4g", 0, 0.3437, 0], ["Ac", "4h", 0, 0.1674, 0.5], ["U", "2d", 0, 0.5, 0.5], ["N", "4i", 0.2802, 0, 0.7098], ["N", "8j", 0.2118, 0.3586, 0.7114]], "relaxed_in": "r²SCAN", "starting_structure": "a calculated one from the Alexandria database"}, "ground_state": {"method": "r²SCAN", "program": "dft", "energy_above_hull_meV_per_atom": 0, "magnetic_order": "none"}, "notes_on_the_results": {"notes": ["HSE06 puts the conduction bottom at zone-boundary point k = (0, 1, 0), so the electrons' masses may differ from these.", "HSE06 puts the valence top at zone-boundary point k = (0, 0, 0.5), so the holes' masses may differ from these."]}, "run_times": {"this_property": ["r²SCAN single point with band energies, 5 runs (12 atoms, 36 k-points): from 6 s (bands at 88 k-points) to 36 s (bands at 320 k-points) on 16 vCPUs, summing to 2.1 min.", "r²SCAN single point with band energies (12 atoms, 36 k-points, bands at 2 k-points): 21 s on 4 vCPUs (Intel Xeon).", "BoltzTraP2, band interpolation and Boltzmann transport (12 atoms, 7 bands, 601 irreducible k-points): 11 s on 4 vCPUs (AMD EPYC).", "Together these used 35 vCPU-minutes."]}}